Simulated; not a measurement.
{"formula": "CaYPd", "space_group": "C2/m", "property": "relaxed structure and formation energy", "method": {"name": "r²SCAN", "program": "dft", "known_error": "On alloys and other crystals with few anions or none in our tests, it missed measured formation enthalpies by 0.05 eV per atom and volumes by 1.5% on average. Its competing phases and elements may have used any of our builds. Put on one zero, their energies agreed within 0.13 meV per atom in nine of ten, but about one magnetic run in fifty ended in another state."}, "notes": ["A learned potential took the relaxation's first steps, and DFT finished it. No distortion of lower symmetry was looked for, except any that an order of spins or orbitals brings, so the crystal may be unstable against one.", "The hull is built from a list of measured and predicted phases of these elements, in the same method. Most of those were relaxed by a learned potential and then loosely by DFT, which in a few left the potential's cell as it was.", "In our tests the cohesive energies of 22 transition metals missed by 0.4 eV per atom on average, and a compound carries its elements' errors in proportion.", "The states at the Fermi level are averaged over about 0.1 eV.", "The formation energy is relative to fcc Ca, hcp Y (ferromagnetic in r²SCAN, unlike the real metal; the moments lower that metal by about 40 meV per Y atom) and fcc Pd (ferromagnetic in r²SCAN, unlike the real metal; the moments lower that metal by about 10 meV per Pd atom)."], "caution": "Some of these results are doubtful; see the notes after them.", "structure": {"cell": {"a": 7.25, "b": 8.432, "c": 5.921, "beta": 100.5}, "sites": [["Ca", "4i", 0.2301, 0, 0.4371], ["Y", "4g", 0, 0.2933, 0], ["Pd", "4i", 0.1797, 0, 0.9201]], "relaxed_in": "r²SCAN", "before_relaxation": {"source": "a calculated one from the Alexandria database", "space_group": "C2/m", "cell": {"a": 7.279, "b": 8.503, "c": 5.899, "beta": 101.05}, "sites": [["Ca", "4i", 0.2321, 0, 0.4349], ["Y", "4g", 0, 0.2942, 0], ["Pd", "4i", 0.1781, 0, 0.9155]]}}, "values": {"formation_energy_eV_per_atom": -0.531, "energy_above_hull_meV_per_atom": 83, "cohesive_energy_eV_per_atom": 3.97, "band_gap_eV": 0.0, "states_at_fermi_level_per_eV_per_atom": 0.82, "unenhanced_sommerfeld_coefficient_mJ_per_K2_per_mol_of_atoms": 1.92, "density_g_per_cm3": 4.39, "volume_Å3_per_atom": 29.66, "magnetic_order": "ferromagnetic", "kind_of_order_is_decided_in_this_method": false, "net_moment_μB_per_formula_unit": 0.11, "dimensions_of_bonding": 3, "is_polar": false, "nearest_neighbours_Å": {"Y–Pd": 2.87, "Ca–Pd": 2.95}, "neighbours": {"Ca": "3 Pd (1 at 2.95, 1 at 3.02 and 1 at 3.32 Å), 1 Ca at 3.55 Å and 2 Y at 3.75 Å", "Y": "4 Pd at 2.87 Å, 3 Y (1 at 3.49 and 2 at 3.70 Å) and 2 Ca at 3.75 Å", "Pd": "4 Y at 2.87 Å, 1 Pd at 2.93 Å and 3 Ca (1 at 2.95, 1 at 3.02 and 1 at 3.32 Å)"}, "lowest_mixture_of_other_formulas": [{"formula": "YPd", "space_group": "Cmcm", "share_of_atoms": 0.667, "formation_energy_eV_per_atom": -0.921, "structure_is_from": "the Materials Project"}, {"formula": "Ca", "share_of_atoms": 0.333}], "energy_above_that_mixture_meV_per_atom": 83}, "notes_on_the_results": {"notes": ["Its moments are too faint for the states to be ranked, so the kind of order isn't decided.", "Another structure of this formula, one built by analogy with a form of YMgPd, in space group P-62m, lies 71 meV per atom above the crystal.", "DFT often gives a metal weak moments that the real one lacks, so this one's may not be real."]}, "run_times": {"relaxation_and_ground_state": ["The learned potential PET-MAD, first guess at the structure, which DFT may not use (6 atoms): 14 s on 4 vCPUs (AMD EPYC).", "r²SCAN single point, 8 runs (6 atoms): from 17 s (180 k-points, light settings) to 65 s (200 k-points, spin-polarised, light settings) on 4 vCPUs (Intel Xeon), summing to 5.6 min.", "r²SCAN single point, 5 runs (spin-polarised): from 9 s (12 atoms, 5×5×5 k-mesh, light settings) to 46 s (6 atoms, 504 k-points) on 16 vCPUs, summing to 86 s.", "r²SCAN relaxation (6 atoms, 240 k-points, spin-polarised, 5 steps): 21 s on 16 vCPUs (AMD EPYC).", "r²SCAN single point with band energies (6 atoms, 504 k-points, bands at 347 k-points, spin-polarised): 28 s on 16 vCPUs (AMD EPYC).", "Together these used 59 vCPU-minutes."]}}